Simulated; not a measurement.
{"formula": "Sc3Zr4TaN8", "space_group": "R-3m", "property": "relaxed structure and formation energy", "method": {"name": "r²SCAN", "program": "dft", "known_error": "On compounds other than oxides and halides in our tests, it missed measured formation enthalpies by 0.06 eV per atom and volumes by 1.6% on average. Its competing phases and elements may have used any of our builds. Put on one zero, their energies agreed within 0.13 meV per atom in nine of ten, but about one magnetic run in fifty ended in another state."}, "notes": ["A learned potential took the relaxation's first steps, and DFT finished it. No distortion of lower symmetry was looked for, except any that an order of spins or orbitals brings, so the crystal may be unstable against one.", "The values with spin–orbit coupling rest on a further run, with no atom moved. All the others leave it out.", "The hull is built from a list of measured and predicted phases of these elements, in the same method. Most of those were relaxed by a learned potential and then loosely by DFT, which in a few left the potential's cell as it was.", "In our tests the cohesive energies of 22 transition metals missed by 0.4 eV per atom on average, and a compound carries its elements' errors in proportion.", "The states at the Fermi level are averaged over about 0.1 eV.", "A label such as Zr1 counts that element's sites, in the structure's order.", "The formation energy is relative to hcp Sc (ferromagnetic in r²SCAN, unlike the real metal; the moments lower that metal by about 40 meV per Sc atom), ω-Zr (lower in r²SCAN than its usual form), bcc Ta and N₂ molecules.", "Our list of phases has no other structure of this formula, so none was compared."], "values": {"formation_energy_eV_per_atom": -1.955, "energy_above_hull_meV_per_atom": 52, "cohesive_energy_eV_per_atom": 7.02, "band_gap_eV": 0.0, "states_at_fermi_level_per_eV_per_atom": 0.28, "unenhanced_sommerfeld_coefficient_mJ_per_K2_per_mol_of_atoms": 0.65, "density_g_per_cm3": 7.13, "volume_Å3_per_atom": 11.54, "magnetic_order": "none", "formation_energy_with_spin_orbit_eV_per_atom": -1.954, "band_gap_with_spin_orbit_eV": 0.0, "states_at_fermi_level_with_spin_orbit_per_eV_per_atom": 0.28, "dimensions_of_bonding": 3, "is_polar": false, "nearest_neighbours_Å": {"Ta–N": 2.22, "Sc–N": 2.24, "Zr–N": 2.26}, "neighbours": {"Sc": "6 N (4 at 2.24 and 2 at 2.26 Å), 4 Sc at 3.20 Å, 2 Ta at 3.20 Å and 6 Zr at 3.20 Å [ScN₆ octahedron]", "Zr1": "6 N at 2.30 Å, 6 Zr at 3.20 Å and 6 Sc at 3.20 Å [ZrN₆ octahedron]", "Zr2": "6 N (2 at 2.26 and 4 at 2.28 Å), 6 Zr at 3.20 Å, 4 Sc at 3.20 Å and 2 Ta at 3.20 Å [ZrN₆ octahedron]", "Ta": "6 N at 2.22 Å, 6 Sc at 3.20 Å and 6 Zr at 3.20 Å [TaN₆ octahedron]", "N1": "3 Sc at 2.26 Å and 3 Zr at 2.26 Å", "N2": "1 Ta at 2.22 Å, 2 Sc at 2.24 Å and 3 Zr (2 at 2.28 and 1 at 2.30 Å)"}, "lowest_mixture_of_other_formulas": [{"formula": "ScZrN2", "space_group": "P4/mmm", "share_of_atoms": 0.5, "formation_energy_eV_per_atom": -2.106, "structure_is_from": "OQMD"}, {"formula": "ZrN", "space_group": "P6_3/mmc", "share_of_atoms": 0.25, "formation_energy_eV_per_atom": -1.953, "structure_is_from": "our own calculations"}, {"formula": "ScTaN2", "space_group": "P6_3/mmc", "share_of_atoms": 0.25, "formation_energy_eV_per_atom": -1.867, "structure_is_from": "the Materials Project"}], "energy_above_that_mixture_meV_per_atom": 52}, "structure": {"cell": {"a": 6.392, "c": 15.66}, "sites": [["Sc", "9d", 0.5, 0, 0.5], ["Zr", "3a", 0, 0, 0], ["Zr", "9e", 0.5, 0, 0], ["Ta", "3b", 0, 0, 0.5], ["N", "6c", 0, 0, 0.2495], ["N", "18h", 0.1647, 0.8353, 0.5804]], "relaxed_in": "r²SCAN", "before_relaxation": {"source": "a calculated one from the Alexandria database", "space_group": "R-3m", "cell": {"a": 6.426, "c": 15.763}, "sites": [["Sc", "9d", 0.5, 0, 0.5], ["Zr", "3a", 0, 0, 0], ["Zr", "9e", 0.5, 0, 0], ["Ta", "3b", 0, 0, 0.5], ["N", "6c", 0, 0, 0.2488], ["N", "18h", 0.1641, 0.8359, 0.5798]]}}, "notes_on_the_results": {"notes": ["Through its 6 N, Sc shares edges with 4 Sc, 6 Zr and 2 Ta, and corners with 6 Zr. Through its 6 N, Zr1 shares edges with 6 Sc and 6 Zr, and corners with 6 Ta. Through its 6 N, Zr2 shares edges with 4 Sc, 6 Zr and 2 Ta, and corners with 6 Sc. Through its 6 N, Ta shares edges with 6 Sc and 6 Zr, and corners with 6 Zr.", "The ZrN in the mixture lies 16 meV per atom below a measured form, which is in space group Fm-3m (COD 1538058).", "No lower state came from starting with parallel spins."]}, "run_times": {"relaxation_and_ground_state": ["The learned potential PET-MAD, first guess at the structure, which DFT may not use (16 atoms): 24 s on 4 vCPUs (Intel Xeon).", "r²SCAN single point, 4 runs (16 atoms): from 11 s (6×6×6 k-mesh, light settings) to 16 s (6×6×6 k-mesh, spin-polarised, light settings) on 4 vCPUs (AMD EPYC), summing to 55 s.", "r²SCAN single point (16 atoms, 11×11×11 k-mesh): 14 s on 16 vCPUs (AMD EPYC).", "r²SCAN relaxation (16 atoms, 6×6×6 k-mesh, 6 steps): 14 s on 16 vCPUs (AMD EPYC).", "r²SCAN single point with band energies (16 atoms, 6×6×6 k-mesh, bands at 162 k-points): 13 s on 16 vCPUs (AMD EPYC).", "r²SCAN single point with density of states (16 atoms, 5×5×5 k-mesh, 10×10×10 k-mesh for the density of states): 10 s on 16 vCPUs (AMD EPYC).", "r²SCAN+SOC single point with density of states (16 atoms, 5×5×5 k-mesh, 10×10×10 k-mesh for the density of states): 26 s on 16 vCPUs (AMD EPYC).", "Together these used 26 vCPU-minutes."]}}